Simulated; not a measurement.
{"formula": "Cs4La3YS8", "space_group": "R-3m", "property": "spin–orbit splittings at the band edges", "method": {"name": "r²SCAN with spin–orbit coupling", "program": "dft", "known_error": "In our tests on 11 semiconductors with no atom heavier than tellurium, r²SCAN's split-off energies were typically 5% under the measured ones (in Carrier and Wei, arXiv:cond-mat/0403409), while its gaps are usually too narrow, and its spin splittings have had only one test against measurement (Sakano et al., arXiv:1205.3005)."}, "notes": ["The bands, and so the gap, were made self-consistent with spin–orbit coupling, with no atom moved.", "The crystal has an inversion, which with time reversal keeps every level twofold, so no band's spins are split.", "The remaining notes are on the crystal's structure and ground state.", "The gap in r²SCAN+rVV10 is typically 20 to 30% too narrow, by our tests."], "structure": {"cell": {"a": 8.497, "c": 24.099}, "sites": [["Cs", "3a", 0, 0, 0], ["Cs", "9e", 0.5, 0, 0], ["La", "9d", 0.5, 0, 0.5], ["Y", "3b", 0, 0, 0.5], ["S", "6c", 0, 0, 0.2303], ["S", "18h", 0.161, 0.839, 0.5622]], "relaxed_in": "r²SCAN+rVV10", "starting_structure": "a calculated one from the Alexandria database"}, "values": {"r²SCAN_gap_without_the_coupling_eV": 2.71, "r²SCAN_gap_with_the_coupling_eV": 2.66, "valence_top_at": "Γ", "conduction_bottom_at": "Γ", "valence_spin_splitting_meV": 0, "valence_spin_splitting_coefficient_α_eV_Å": 0, "conduction_spin_splitting_meV": 0, "conduction_spin_splitting_coefficient_α_eV_Å": 0}, "ground_state": {"method": "r²SCAN+rVV10", "program": "dft", "energy_above_hull_meV_per_atom": 10, "magnetic_order": "none"}, "notes_on_the_results": {"notes": ["Without the coupling, the conduction edge at Γ has three levels within 26 meV. With it, the second pair of levels there lies 27 meV higher than the first, and the third 28 meV higher. The closest fit to one threefold level has a split-off energy of 3.2 meV. That doesn't count as a value, since they may be unrelated f levels of La.", "Without the coupling, the valence edge isn't a threefold level that lies clear of the other bands, so it gets no split-off energy."]}, "run_times": {"this_property": ["r²SCAN single point, 2 runs (16 atoms): 6 s (25 k-points) and 12 s (108 k-points) on 4 vCPUs (AMD EPYC).", "r²SCAN single point with band energies (16 atoms, 25 k-points, bands at 28 k-points): 12 s on 16 vCPUs (Intel Xeon).", "r²SCAN single point with band energies (16 atoms, 25 k-points, bands at 3 k-points): 7 s on 4 vCPUs (AMD EPYC).", "r²SCAN+SOC single point with band energies (16 atoms, 25 k-points, with a search for the band edges over many further k-points): 16 s on 16 vCPUs (Intel Xeon).", "Together these used 9.1 vCPU-minutes."]}}